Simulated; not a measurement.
{"subject": "Segregation of Si in place of Mo to the (114)[1-10] symmetric tilt boundary of MoSi2 (C11b)", "series": ["Guests in place of Mo at the (114)[1-10] symmetric tilt boundary of MoSi2 (C11b), in which the guest changes", "Si in place of Mo at the grain boundaries of MoSi2 (C11b), in which the boundary changes"], "method": "Plane-wave PAW r²SCAN, at a cutoff of 450 eV, with no spin–orbit coupling, zero-point energy or entropy. The periodic cell has 144 sites and one guest for every 0.81 nm² of the boundary, 9.1 Å from its images. Its size is fixed, and its second boundary, whose atoms are held, is 12.0 Å away. The learned potential PET-MAD proposed forms at the boundary from 38 starts. r²SCAN relaxed 6 of those forms, mostly the likeliest to be lowest. The perfect crystal, in a cell of 81 sites, was searched likewise. A guest beside a vacancy wasn't tried, and a large one may lie lower there. Relaxations ran to 0.015 eV/Å, looser than the program's default, on 4 k-points with a Gaussian smearing of 0.25 eV. Each energy is a single point on 29 k-points, at a smearing of 0.15 eV, with a search for lower electronic states, extrapolated to no smearing. In those the program solves a few k-points and interpolates to the rest, which isn't its default, and the search's trials take a coarser mesh. The other cells' meshes are about as dense. The other methods are such single points on r²SCAN's lowest structures, scaled to their own volume of MoSi2: PBEsol (300 eV, lengths × 0.9978) and RPBE (300 eV, lengths × 1.0101). Neighbours are an element's atoms up to 1.25 times as far as its nearest. A segregation energy is a form's energy less that of the guest's lowest form in the perfect crystal, so a negative one means that the boundary binds it. The perfect crystal's lowest form was also relaxed in r²SCAN in a cell of 432 sites. That changes its lowest energy by -0.42 eV in r²SCAN, -0.34 eV in PBEsol and -0.31 eV in RPBE, and the segregation energies count from there. Whether the guest would dissolve or precipitate isn't tested.", "known_errors": "In our tests on 6 cases in conducting compounds, twice the area moved the lowest segregation energy by 0.03 eV on average (3% of the mean size, and at most 0.05 eV), and the change in the work of separation by 0.02 eV on average (2% of the mean size, and at most 0.03 eV). Harder searches on other potentials found a form over 0.05 eV lower, in the bulk or at the boundary, in 1 of 20 random cases, and on the faces in 1 of 20. The wider cells were of NiAl, RuAl and TiN, the searches were in those, ZrN and TaN, and neither had a silicide or an antisite. In MoSi2 and WSi2 a defect's energy can converge slowly with the cell's size. So a weak binding's sign may differ at a lower coverage. ", "lab_check": "Too few measurements could be compared to pass or fail our segregation energies in conducting compounds. Against the only one, a loosely measured free energy in NiAl, r²SCAN bound the guest too strongly, by 438% of the measured size.", "clean_boundary": {"method": "r²SCAN", "crystal": "C11b", "disorientation_deg": 81.73, "energy_J_m2": 1.927, "excess_volume_A": 0.18, "work_of_separation_J_m2": 3.55, "roomiest_hole_radius_A": 2.0, "roomiest_hole_radius_in_the_bulk_A": 1.73, "repeat_in_coincidence_cells": 1, "found_by": "A search of 1,201 trials on interatomic potentials, ranked by the learned PET-MAD, varied the grains' slide, the boundary's number of atoms and its repeat, at the crystal's composition. r²SCAN relaxed the lowest candidates, and this is the lowest of those that ended soundly, or the simplest that ties with it."}, "in_the_perfect_crystal": [{"form": "in place of Mo", "r²SCAN": {"site_without_the_guest": {"neighbours": "10 Si at a mean 2.60 Å and 4 Mo at a mean 3.20 Å", "Voronoi_volume_A3": 13.3}, "guest_off_that_site_A": 0.4, "guest_to_neighbours_A": {"Si": [2.43, 2.43, 2.64, 2.64, 2.68, 2.68, 2.68, 2.69, 2.97, 2.97], "Mo": [2.92, 2.92, 3.54, 3.54]}, "guest_Voronoi_volume_A3": 13.9, "largest_move_of_the_host_A": 0.17, "guest_Bader_charge_e": 0.02}}], "at_the_boundary": [{"form": "in place of Mo, 0.8 Å from the plane (the roomiest site)", "such_places_per_nm2": 3.69, "r²SCAN": {"site_without_the_guest": {"neighbours": "8 Si at a mean 2.57 Å and 5 Mo at a mean 3.27 Å", "Voronoi_volume_A3": 14.4}, "guest_off_that_site_A": 0.86, "guest_to_neighbours_A": {"Si": [2.36, 2.36, 2.39, 2.55, 2.72], "Mo": [2.68, 2.71, 3.22]}, "guest_Voronoi_volume_A3": 14.6, "largest_move_of_the_host_A": 0.4, "guest_Bader_charge_e": -0.04, "segregation_energy_eV": -2.36}}, {"form": "in place of Mo, on the plane", "such_places_per_nm2": 3.69, "r²SCAN": {"site_without_the_guest": {"neighbours": "10 Si at a mean 2.65 Å and 4 Mo at a mean 3.29 Å", "Voronoi_volume_A3": 14.2}, "guest_off_that_site_A": 0.94, "guest_to_neighbours_A": {"Si": [2.37, 2.44, 2.5, 2.53, 2.72], "Mo": [2.63, 2.7, 2.91]}, "guest_Voronoi_volume_A3": 14.9, "largest_move_of_the_host_A": 0.32, "guest_Bader_charge_e": -0.09, "segregation_energy_eV": -2.29}}, {"form": "in place of Mo, 2.1 Å from the plane", "such_places_per_nm2": 3.69, "r²SCAN": {"site_without_the_guest": {"neighbours": "9 Si at a mean 2.60 Å and 5 Mo at a mean 3.22 Å", "Voronoi_volume_A3": 14.0}, "guest_off_that_site_A": 0.44, "guest_to_neighbours_A": {"Si": [2.38, 2.48, 2.59, 2.59, 2.64, 2.75, 2.78, 2.92], "Mo": [2.69, 2.87, 3.34]}, "guest_Voronoi_volume_A3": 14.3, "largest_move_of_the_host_A": 0.42, "guest_Bader_charge_e": -0.16, "segregation_energy_eV": -1.84}}, {"form": "in place of Mo, 1.3 Å from the plane", "such_places_per_nm2": 3.69, "r²SCAN": {"site_without_the_guest": {"neighbours": "10 Si at a mean 2.64 Å and 4 Mo at a mean 3.21 Å", "Voronoi_volume_A3": 13.9}, "guest_off_that_site_A": 1.39, "guest_to_neighbours_A": {"Si": [2.38, 2.4, 2.4, 2.48, 2.6, 2.78], "Mo": [2.46, 2.67]}, "guest_Voronoi_volume_A3": 14.5, "largest_move_of_the_host_A": 0.34, "guest_Bader_charge_e": -0.09, "segregation_energy_eV": -1.7}}, {"form": "in place of Mo, 3.5 Å from the plane (the tightest site)", "such_places_per_nm2": 3.69, "r²SCAN": {"site_without_the_guest": {"neighbours": "10 Si at a mean 2.61 Å and 4 Mo at a mean 3.20 Å", "Voronoi_volume_A3": 13.4}, "guest_off_that_site_A": 0.38, "guest_to_neighbours_A": {"Si": [2.46, 2.49, 2.61, 2.65, 2.66, 2.68, 2.69, 2.95, 2.97], "Mo": [2.84, 2.9, 3.44]}, "guest_Voronoi_volume_A3": 14.4, "largest_move_of_the_host_A": 0.27, "guest_Bader_charge_e": -0.02, "segregation_energy_eV": -0.64}}], "lowest_form": {"segregation_energy_eV": {"r²SCAN": -2.36, "PBEsol": -2.16, "RPBE": -2.14}, "agreement": "The methods agree on the sign. In r²SCAN, PBEsol and RPBE the boundary binds the guest. They span 0.22 eV, or 9% of the largest."}, "cohesion": {"method": "The cell is parted at the weakest cut that was found for the clean boundary (others may be as weak) by 13 Å of vacuum, with a dipole correction, and relaxed. The change in the work of separation is the guest's energy on the faces less that in its lowest form at the boundary (Rice and Wang's measure), so a positive one strengthens it and a negative one embrittles it. This is ideal brittle parting, with no plasticity, and it matters only as far as the guest gathers there. r²SCAN relaxed 4 of the potential's forms on the faces.", "lab_check": "Too few measurements could be compared to pass or fail our changes to cohesion in conducting compounds. r²SCAN had the right sign for 0 of 2 guests that mechanical tests find to strengthen NiAl's boundaries, or for 2 of 2 with the guest left where the cut finds it. No other compound was checked.", "doubts": ["Some of these results are doubtful; see the notes after them."], "with_the_guest_in_its_lowest_form_on_or_just_under_either_face": {"form": "in place of Mo, 0.5 Å beneath the outermost plane of a face that ends in Mo and Si, though open to the vacuum", "r²SCAN": {"site_without_the_guest": {"neighbours": "6 Si at a mean 2.51 Å and 2 Mo at a mean 3.17 Å"}, "guest_to_neighbours_A": {"Si": [2.45, 2.52, 2.56, 2.62, 2.63], "Mo": [3.1, 3.1]}, "largest_move_of_the_host_A": 3.2, "guest_Bader_charge_e": -0.12, "change_in_work_function_eV": 0.56, "segregation_energy_eV": -5.91}, "change_in_work_of_separation_eV_per_guest": {"r²SCAN": -3.55, "PBEsol": -3.49, "RPBE": -3.3}, "at_this_coverage": {"r²SCAN": {"J_m2": -0.7, "percent_of_the_clean_work": -19.7}}, "agreement": "The methods agree on the sign. In r²SCAN, PBEsol and RPBE it lowers the work of separation of the boundary. They span 0.25 eV, or 7% of the largest."}, "with_the_guest_left_where_that_cut_finds_it": {"form": "in place of Mo, 0.5 Å beneath the outermost plane of a face that ends in Mo and Si, though open to the vacuum", "r²SCAN": {"site_without_the_guest": {"neighbours": "6 Si at a mean 2.51 Å and 2 Mo at a mean 3.18 Å"}, "guest_to_neighbours_A": {"Si": [2.46, 2.51, 2.55, 2.61, 2.62], "Mo": [3.1, 3.13]}, "largest_move_of_the_host_A": 3.21, "guest_Bader_charge_e": -0.11, "change_in_work_function_eV": 0.58, "segregation_energy_eV": -5.85}, "change_in_work_of_separation_eV_per_guest": {"r²SCAN": -3.49, "PBEsol": -3.42, "RPBE": -3.24}, "at_this_coverage": {"r²SCAN": {"J_m2": -0.69, "percent_of_the_clean_work": -19.4}}, "agreement": "The methods agree on the sign. In r²SCAN, PBEsol and RPBE it lowers the work of this parting, which isn't the easiest. They span 0.25 eV, or 7% of the largest."}, "notes_on_the_results": {"doubts": ["In r²SCAN, on the faces, the cell without the guest is magnetic, which may be an artefact.", "So its faces are metastable, and the value of a guest that disturbs them is unsure by up to about 0.4 eV."]}}, "structure": {"about": "The lowest form at the boundary, relaxed in r²SCAN, in Å, from the guest outwards. The boundary is normal to z.", "cell": [[6.792, -5.982, 0.0], [6.792, 5.982, 0.0], [0.0, 0.0, 24.034]], "atoms": "Si 0.00 0.00 0.00; Si 1.72 1.06 -1.21; Si 0.98 -0.46 2.10; Si -1.77 -1.35 0.88; Si -1.10 2.30 0.09; Mo 1.12 2.03 1.34; Mo 1.44 -1.47 -1.76; Si -0.78 -2.44 -0.92; Si -0.81 -0.69 -2.77; Si -0.80 1.91 -2.31; Mo -1.24 0.36 2.95; Si 2.82 -1.47 1.11; Si -3.08 0.98 -1.15; Si 1.28 -3.28 0.11; Mo -3.04 -1.53 -1.76; Mo 3.86 0.21 -0.31; Si -1.22 2.87 2.46; Si 1.49 0.20 -3.73; Si 1.54 3.65 -0.82; Si -3.63 -0.39 1.85; Si 1.07 -3.12 2.51; Mo -1.01 -3.83 1.28; Si -1.20 -2.19 3.36; Si 1.02 1.22 3.89; Mo -3.40 2.10 1.38; Mo 3.25 0.36 2.92; Si 3.53 2.64 0.14; Mo 1.50 2.74 -3.19; Si 3.81 -2.33 -0.81; Si 0.34 4.42 1.02; Mo -0.77 -3.25 -3.25; Si 3.76 -0.65 -2.72; Mo 1.04 -1.38 4.40; Mo -0.78 4.41 -1.76; Si -3.06 0.20 -3.72; Si 3.83 1.88 -2.29; Mo -0.79 1.05 -4.69; Si 1.49 -4.09 -2.26; Si 1.48 -2.37 -4.20; Si 3.31 2.89 2.48; Si 1.05 3.78 3.39; Si -0.73 -5.02 -1.17; Mo -3.07 2.75 -3.20; Si 3.34 -2.22 3.43; Mo -5.28 0.25 -0.26; Si -3.51 1.19 3.86; Si -1.23 2.05 4.90; Si -0.79 -1.52 -5.22; Si -1.23 -0.51 5.34; Si -0.77 3.62 -4.18; Si -3.05 -2.37 -4.20; Si 5.40 -0.35 1.85; Mo -3.50 -1.37 4.33; Si -5.31 -0.64 -2.69; Mo 3.75 1.04 -4.72; Si 1.48 1.89 -5.68; Si 3.30 2.05 4.89; Si -1.22 -4.78 3.85; Si 3.31 -0.51 5.35; Si 1.03 -3.94 4.90; Mo 1.48 -0.66 -6.19; Si 1.04 0.35 6.37; Mo -1.23 4.63 4.36; Mo -5.80 0.35 2.89; Si 3.74 -1.52 -5.21; Mo 1.04 2.91 5.84; Mo -1.23 -3.07 5.83; Si -3.06 1.89 -5.68; Mo -3.05 -0.66 -6.19; Si 1.48 4.47 -5.21; Si -0.78 -4.10 -5.69; Si 6.02 0.19 -3.72; Mo -5.31 1.04 -4.71; Si -0.79 0.21 -7.13; Si -3.49 0.34 6.35; Si 1.04 -2.24 6.85; Si -0.79 2.76 -6.69; Mo -3.49 2.90 5.85; Mo -1.23 1.19 7.32; Si 1.47 -3.22 -6.70; Si -5.75 -0.51 5.33; Si -1.23 3.76 6.83; Si -3.49 -2.23 6.82; Si -3.06 -3.22 -6.70; Si 3.74 0.21 -7.13; Mo -0.79 -2.37 -7.67; Si -1.23 -1.38 7.85; Mo 3.30 1.19 7.32; Si 1.48 1.06 -8.18; Si 5.56 0.35 6.35; Mo 1.47 3.62 -7.66; Si 1.04 2.03 8.32; Si 3.30 -1.38 7.85; Mo 6.01 -0.67 -6.18; Si -3.05 1.06 -8.18; Mo 1.04 -4.80 7.31; Mo 3.73 -2.37 -7.66; Si 1.43 -1.52 -8.63; Mo 1.04 -0.52 8.81; Si -5.32 0.21 -7.13; Si 1.04 4.60 7.85; Si -3.49 2.03 8.32; Si -1.23 -3.95 8.31; Si -3.10 -1.52 -8.63; Mo -0.76 1.89 -9.11; Mo -3.49 -0.52 8.81; Si -0.78 -4.92 -8.18; Si -0.82 -0.61 -9.53; Si -0.83 4.46 -8.62; Si -1.22 2.87 9.32; Si -1.23 0.34 9.76; Si 1.04 -3.11 9.32; Mo 3.77 1.89 -9.11; Mo 1.51 -4.09 -9.11; Si 3.71 -0.61 -9.53; Si 3.31 2.87 9.32; Si 3.30 0.34 9.76; Mo 5.57 -0.51 8.81; Mo -1.21 -2.23 10.25; Si 1.65 2.64 -10.20; Si -0.62 -3.35 -10.20; Mo 1.31 0.17 -10.68; Si -2.88 2.64 -10.20; Si -5.35 -0.61 -9.53; Mo 1.05 3.75 10.26; Si 1.04 1.24 10.86; Mo 3.32 -2.23 10.26; Mo -3.22 0.17 -10.68; Si 1.01 -1.42 11.17; Si -5.75 0.34 9.76; Si 2.06 -2.23 -10.93; Si -2.47 -2.23 -10.93; Si -3.48 1.24 10.86; Si -0.20 3.75 -10.93; Si -3.51 -1.42 11.17; Si -1.22 -4.74 10.86; Si -1.01 -0.44 -11.90; Mo -1.25 1.98 11.75; Si -1.25 4.56 11.17; Mo 5.84 0.17 -10.68; Mo 3.28 1.98 11.75; Si 3.52 -0.44 -11.90; Mo 1.02 -4.00 11.75; Si -5.54 -0.44 -11.90"}, "run_times": ["relaxations with the learned potential PET-MAD, which propose the guest's sites, 3 runs (81 to 144 atoms): 37 to 280 s each on 16 vCPUs (AMD EPYC, Intel Xeon).", "r²SCAN relaxation, 16 runs (81 to 144 atoms): 62 to 5,806 s each on 8 vCPUs (AMD EPYC, Intel Xeon).", "r²SCAN single point, with a search for lower electronic states, in the DFT code, 4 runs (81 atoms): 231 to 327 s each on 8 vCPUs (AMD EPYC).", "PBEsol stresses of the perfect crystal, for its lattice, in the DFT code (3 atoms): 20 s on 16 vCPUs (AMD EPYC).", "PBEsol single point, with a search for lower electronic states, in the DFT code, 4 runs (81 atoms): 78 to 168 s each on 8 vCPUs (AMD EPYC, Intel Xeon).", "RPBE stresses of the perfect crystal, for its lattice, in the DFT code (3 atoms): 19 s on 16 vCPUs (AMD EPYC).", "RPBE single point, with a search for lower electronic states, in the DFT code, 4 runs (81 atoms): 99 to 144 s each on 8 vCPUs (AMD EPYC).", "r²SCAN single point, with a search for lower electronic states, in the DFT code, 4 runs (144 to 432 atoms): 26 to 69 s each on one H100.", "r²SCAN single point, with a search for lower electronic states, in the DFT code, 7 runs (144 atoms): 23 to 73 s each on one H200.", "PBEsol single point, with a search for lower electronic states, in the DFT code, 5 runs (144 atoms): 15 to 28 s each on one H200.", "RPBE single point, with a search for lower electronic states, in the DFT code, 4 runs (144 atoms): 17 to 39 s each on one H200.", "RPBE single point, with a search for lower electronic states, in the DFT code, 3 runs (144 to 432 atoms): 20 to 32 s each on one H100.", "r²SCAN relaxation, in which at least one calculation stopped for want of memory, 4 runs: 869 to 2,773 s each on 8 vCPUs (AMD EPYC, Intel Xeon).", "r²SCAN relaxation, 4 runs (144 atoms): 23 to 52 s each on one H200.", "rev-vdW-DF2 stresses of the perfect crystal, for its lattice, in the DFT code (3 atoms): 36 s on 16 vCPUs (Intel Xeon).", "rev-vdW-DF2 single point, with a search for lower electronic states, in the DFT code, 2 runs (81 atoms): 112 to 207 s each on 8 vCPUs (AMD EPYC, Intel Xeon).", "r²SCAN relaxation (432 atoms): 30 s on one H100.", "PBEsol single point, with a search for lower electronic states, in the DFT code, 2 runs (432 atoms): 21 to 35 s each on one H100.", "rev-vdW-DF2 single point, with a search for lower electronic states, in the DFT code, 2 runs (432 atoms): 21 to 34 s each on one H100."]}